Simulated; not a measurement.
{"formula": "Ni2FeGa", "space_group": "Fm-3m", "property": "magnetocrystalline anisotropy and orbital moments", "method": {"name": "r²SCAN with spin–orbit coupling, by second variation with a local stand-in for r²SCAN's exchange–correlation kernel in the spins' response", "program": "dft", "known_error": "We haven't tested its orbital moments against measurements."}, "notes": ["Orbital moments are means over a site's atoms, within atomic spheres, in second variation, and positive where parallel to the atom's spin.", "The finest k-mesh has 729 points, with 39 empty bands and a smearing of 0.1 eV.", "The remaining notes are on the crystal's structure and ground state.", "r²SCAN puts the magnetic metals Cr, Fe and Co too low in energy beside many of their compounds, so one that has been made can seem unstable, most of all where that element is among its competing phases.", "r²SCAN can give a metal moments that are too large, or that the real one lacks, and can choose the wrong order."], "values": {"anisotropy_constant_MJ_per_m3": null, "spin_magnetisation_T": 0.96, "orbital_moments_μB": {"spins along a": {"Ni": 0.033, "Fe": 0.039}}}, "measured": ["Measured on Ni2FeGa (orthorhombic martensite): saturation moment per atom 0.792 μB (5 K)."], "structure": {"cell": {"a": 5.708}, "sites": [["Ni", "8c", 0.25, 0.25, 0.25], ["Fe", "4a", 0, 0, 0], ["Ga", "4b", 0.5, 0.5, 0.5]], "relaxed_in": "r²SCAN", "starting_structure": "a calculated one from the Open Quantum Materials Database"}, "ground_state": {"method": "r²SCAN", "program": "dft", "energy_above_hull_meV_per_atom": 29, "magnetic_order": "ferromagnetic"}, "notes_on_the_results": {"notes": ["Spin–orbit coupling is added to the collinear state by second variation. In r²SCAN the spin moments within atomic spheres are Ni 0.42, Fe 3.11 μB.", "The crystal and its order are cubic, so to second order in the coupling no direction is favoured. The fourth-order constant that is left isn't calculated. In a metal it is usually some hundredths of a MJ/m³, but can be much more where an atom has a large orbital moment."]}, "run_times": {"this_property": ["r²SCAN single point with force-theorem magnetic anisotropy (4 atoms, 9×9×9 k-mesh, spin-polarised): 7 s on 4 vCPUs (AMD EPYC)."]}}